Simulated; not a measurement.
{"formula": "Pd", "space_group": "Fm-3m", "property": "magnetic moments under pressure", "method": {"name": "r²SCAN, from cells of slightly less and more volume with the shape and atoms relaxed, at 0 K", "program": "dft", "known_error": "In our tests of r²SCAN on three strongly magnetic metals, the net moment's fall with pressure was within 12% of the measured one in two of them, but three times too small in YFe₂, and in 29 crystals whose d ln m/d ln V was 1 or more, another meta-GGA found no magnetic order in half, and typically differed by a factor of two in the rest."}, "caution": "The crystal's structure or ground state is in some doubt; see the notes after the results.", "structure": {"cell": {"a": 3.912}, "sites": [["Pd", "4a", 0, 0, 0]], "relaxed_in": "r²SCAN", "starting_structure": "a measured one from the Crystallography Open Database"}, "values": {"log_moment_slope_with_log_volume": 0.55, "hydrostatic_bulk_modulus_GPa": 183}, "measured": ["The measured bulk modulus is 190 GPa, at room temperature, by x-ray diffraction under pressure, on a powder (Baty et al., Journal of Applied Physics, 2024).", "Crystals usually soften as they warm, so a modulus that is measured at room temperature tends to lie below the true one at 0 K.", "Measured: bulk modulus 189 GPa (fcc).", "Measured: bulk modulus 189 GPa (isothermal).", "Measured: bulk modulus 176 GPa (cast)."], "ground_state": {"method": "r²SCAN", "program": "dft", "energy_above_hull_meV_per_atom": 0, "magnetic_order": "ferromagnetic"}, "notes_on_the_results": {"notes": ["With 2% less and more volume (steps of 0.02 in ln V), and the shape and atoms relaxed, in the same magnetic order, the pressure changes by +3.87 and −3.47 GPa, which is a bulk modulus of 183 GPa.", "The integral of the spin density's size, which is 0.47 μB per atom, changes by −1.22% when squeezed and by +0.99% when stretched, so d ln m/d ln V is 0.55. The net moment changes by −0.004 and +0.003 μB per formula unit.", "The remaining notes are on the crystal's structure and ground state.", "Learned potentials relaxed some other structures of this formula and put them higher, and DFT didn't calculate them, so one may still be lower.", "DFT often gives a metal weak moments that the real one lacks, so this one's may not be real."]}, "run_times": {"this_property": ["r²SCAN relaxation in a fixed cell, 3 runs (1 atom, 24×24×24 k-mesh, spin-polarised, 1 step): 8 to 12 s each on 4 vCPUs (AMD EPYC), summing to 32 s."]}}